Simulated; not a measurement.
{"formula": "MgFeP4O12", "space_group": "C2/c", "property": "effective masses", "method": {"name": "r²SCAN+U without spin–orbit coupling or phonons, as the bare bands' conductivity masses, averaged over each edge's carriers at 300 K", "program": "The DFT code and BoltzTraP2 26.3.1"}, "notes": ["A carrier's mass is the harmonic mean over directions.", "The distance to the next band is the least at one k-point, among the states within 0.1 eV of the edge.", "The moments are held in their order, which a real crystal may have lost at 300 K. Another order, even of nearly the same energy, can halve or double a heavy mass.", "Values are capped at 50 mₑ. A heavier mass is only rough, and the interpolation's noise can make it far too light.", "These masses can depend strongly on the U, and with the same U two codes differed by a quarter in one of our tests. Real carriers in such a crystal may hop as small polarons, which are left out.", "Coordinates of k are in the reciprocal axes of the conventional cell.", "The remaining notes are on the crystal's structure and ground state.", "In our tests on oxides, the gap in r²SCAN with a U missed measured ones by 0.5 eV on average, and was about as often too wide as too narrow.", "r²SCAN+U can choose the wrong magnetic order, or give one to a crystal that really has none."], "caution": "Some of these results are doubtful; see the notes after them.", "values": {"electron_mass_mₑ": "over 50", "electron_masses_by_direction_mₑ": {"at 2° from a": "over 50", "along b": "over 50", "at 2° from the normal to the ab plane": "over 50"}, "electron_density_of_states_mass_mₑ": 30, "effective_density_of_conduction_states_at_300_K_per_cm3": 4.1e+21, "conduction_bottom_at": "zone-boundary point k = (0.5, 0.5, 0)", "distance_to_the_next_conduction_band_of_its_spin_eV": 0.12, "hole_mass_mₑ": "over 50", "hole_masses_by_direction_mₑ": {"at 13° from c": "over 50", "along b": "over 50", "at 13° from the normal to the bc plane": "over 50"}, "hole_density_of_states_mass_mₑ": 30, "effective_density_of_valence_states_at_300_K_per_cm3": 4.2e+21, "valence_top_at": "zone-boundary point k = (0.5, 0.5, −0.5)", "distance_to_the_next_valence_band_of_its_spin_eV": 1.42}, "structure": {"cell": {"a": 11.86, "b": 8.301, "c": 10.035, "beta": 119.12}, "sites": [["Mg", "4e", 0, 0.5497, 0.25], ["Fe", "4c", 0.25, 0.25, 0], ["P", "8f", 0.01, 0.2392, 0.4784], ["P", "8f", 0.1965, 0.009, 0.6957], ["O", "8f", 0.0316, 0.379, 0.4044], ["O", "8f", 0.0436, 0.2638, 0.9143], ["O", "8f", 0.0787, 0.1113, 0.1501], ["O", "8f", 0.1428, 0.1426, 0.5647], ["O", "8f", 0.198, 0.4241, 0.8185], ["O", "8f", 0.2284, 0.0788, 0.8452]], "relaxed_in": "r²SCAN+U (U = 2.5 eV on Fe)", "starting_structure": "a calculated one from the Materials Project"}, "ground_state": {"method": "r²SCAN+U", "program": "dft", "energy_above_hull_meV_per_atom": 0, "magnetic_order": "antiferromagnetic"}, "notes_on_the_results": {"notes": ["The conduction band comes within 0.02 eV of its bottom at the zone-boundary point k = (0.5, 0.5, −0.5) too.", "Electrons, whose edge lies at the zone-boundary point k = (0.5, 0.5, 0): 2300 mₑ at 2° from a, 3700 along b and 7500 at 2° from the normal to the ab plane, with a harmonic mean of 3500. Their band comes within 0.02 eV of that edge at the zone-boundary point k = (0.5, 0.5, −0.5), where the gap counts as direct. Their density-of-states mass, with all bands and valleys, is 29.9 mₑ. At the edge's own wavevector, the next band of its spin lies 0.13 eV higher. Among the states within 0.1 eV of the edge, that vertical distance falls to about 0.12 eV.", "Holes, whose edge lies at the zone-boundary point k = (0.5, 0.5, −0.5): 3100 mₑ at 13° from c, 4000 along b and 6200 at 13° from the normal to the bc plane, with a harmonic mean of 4100. Their density-of-states mass, with all bands and valleys, is 30.4 mₑ. At the edge's own wavevector, the next band of its spin lies 1.47 eV lower. Among the states within 0.1 eV of the edge, that vertical distance falls to about 1.42 eV.", "HSE06 puts the valence top at zone-boundary point k = (0.5, 0.5, 0), so the holes' masses may differ from these."], "on_the_method": {"known_error": "We have no test on magnets or on bands as narrow as its electrons' and holes', whose masses depend strongly on the functional and the U, and whose real carriers often hop as small polarons."}}, "run_times": {"this_property": ["r²SCAN+U single point with band energies, 4 runs (36 atoms, 100 k-points, spin-polarised): from 44 s (bands at 24 k-points) to 2.3 min (bands at 320 k-points) on 16 vCPUs (AMD EPYC), summing to 6.3 min.", "BoltzTraP2, band interpolation and Boltzmann transport (36 atoms, 8 bands, 68 irreducible k-points): 4 s on 4 vCPUs (AMD EPYC).", "Together these used 1.7 vCPU-hours."]}}